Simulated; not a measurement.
{"formula": "VNi6", "space_group": "R-3m", "property": "electric field gradients and quadrupole couplings", "method": {"name": "r²SCAN", "program": "our DFT code", "known_error": "In our tests on 74 crystals, 83 quadrupole couplings of various elements lay typically 10% from the measured ones, and within 25% four times in five, though small ones can be far off."}, "notes": ["The gradients are for atoms at rest. Vzz is the tensor's principal value of largest size. A coupling is the size of eQVzz/h, for the isotope's tabulated quadrupole moment Q (Stone, IAEA, INDC(NDS)-0833, 2021). A site's number counts its element's sites in the structure's order."], "caution": "Some of these results are doubtful; see the notes after them.", "values": {"sites": {"V": {"Vzz_1e21_V_per_m2": 0.57, "asymmetry": 0.0, "Vzz_axis": "along c (towards a neighbouring Ni)", "isotope": "51V", "quadrupole_coupling_size_MHz": 0.719, "highest_NQR_line_MHz": 0.154}, "Ni1": {"Vzz_1e21_V_per_m2": 1.05, "asymmetry": 0.0, "isotope": "61Ni", "quadrupole_coupling_size_MHz": 4.13, "highest_NQR_line_MHz": 2.07}, "Ni2": {"Vzz_1e21_V_per_m2": -1.87, "asymmetry": 0.0, "isotope": "61Ni", "quadrupole_coupling_size_MHz": 7.31, "highest_NQR_line_MHz": 3.65}, "Ni3": {"Vzz_1e21_V_per_m2": 2.52, "asymmetry": 0.0, "isotope": "61Ni", "quadrupole_coupling_size_MHz": 9.86, "highest_NQR_line_MHz": 4.93}}}, "structure": {"cell": {"a": 3.933, "c": 16.836}, "sites": [["V", "3a", 0, 0, 0], ["Ni", "6c", 0, 0, 0.142], ["Ni", "6c", 0, 0, 0.2876], ["Ni", "6c", 0, 0, 0.431]], "relaxed_in": "r²SCAN", "starting_structure": "a calculated one from the Alexandria database"}, "ground_state": {"method": "r²SCAN", "program": "our DFT code", "energy_above_hull_meV_per_atom": 117, "magnetic_order": "none"}, "notes_on_the_results": {"notes": ["By Löwdin's projections, V's d orbitals hold 3.95 electrons, and dxy + dx²−y² − (dxz + dyz)/2 − dz² is 0.00, with z along the axis of Vzz. These counts move charge from anions to cations, so they compare only between sites with like neighbours, and to about 0.03 electron. A positive imbalance makes Vzz more positive, but uneven p orbitals, which aren't counted, often outweigh it.", "The gradient at Ni1, Ni2 and Ni3 is less sure than the known error says. In our repeats of gradients over 0.3 × 10²¹ V/m² that passed our other checks, our DFT code's and VASP's sizes differed by over a quarter at 17 of 48 sites of Ni and 12 of 44 of Ir, against 4% of all others.", "At Ni1, Ni2 and Ni3, a coarser mesh of k-points may change the gradient by up to a quarter, or by 0.04 × 10²¹ V/m² where it is small."]}, "run_times": {"this_property": ["Our DFT code, r²SCAN single point with electric field gradients (7 atoms, 5,292 k-points): 21 s on 16 vCPUs (AMD EPYC).", "Our DFT code, r²SCAN single point with electric field gradients (7 atoms, 2,560 k-points): 53 s on 4 vCPUs (Intel Xeon).", "Our DFT code, r²SCAN single point (7 atoms, 1,323 k-points): 26 s on 4 vCPUs (AMD EPYC).", "Together these used 11 vCPU-minutes."]}}